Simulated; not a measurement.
{"formula": "TiFeIr2", "space_group": "P4/mmm", "property": "relaxed structure and formation energy", "method": {"name": "r²SCAN", "program": "dft", "known_error": "On magnetic metals in our tests, it missed measured formation enthalpies by 0.08 eV per atom and volumes by 2% on average. Its competing phases and elements may have used any of our builds. Put on one zero, their energies agreed within 0.13 meV per atom in nine of ten, but about one magnetic run in fifty ended in another state."}, "notes": ["A learned potential took the relaxation's first steps, and DFT finished it. No distortion of lower symmetry was looked for, except any that an order of spins or orbitals brings, so the crystal may be unstable against one.", "The values with spin–orbit coupling rest on a further run, with no atom moved and the spins started along c. All the others leave it out.", "The hull is built from a list of measured and predicted phases of these elements, in the same method. Most of those were relaxed by a learned potential and then loosely by DFT, which in a few left the potential's cell as it was.", "In our tests the cohesive energies of 22 transition metals missed by 0.4 eV per atom on average, and a compound carries its elements' errors in proportion.", "The states at the Fermi level are averaged over about 0.1 eV.", "The formation energy is relative to ω-Ti (lower in r²SCAN than its usual form), ferromagnetic bcc Fe and fcc Ir.", "Our list of phases has no other structure of this formula, so none was compared.", "r²SCAN puts the magnetic metals Cr, Fe and Co too low in energy beside many of their compounds, so one that has been made can seem unstable, most of all where that element is among its competing phases. In our tests, the formation energies of CoSb, Co₂P, Zr₂Co, HfCo₂, FeGe, FeSi and Cr₃Si lay about 0.1 to 0.2 eV per atom above measured ones, but those of Pt's alloys with Cr or Fe (CrPt₃, FePt, FePt₃ and Fe₃Pt) lay about as far below.", "r²SCAN can give a metal moments that are too large, or that the real one lacks, and can choose the wrong order."], "structure": {"cell": {"a": 4.007, "c": 3.475}, "sites": [["Ti", "1a", 0, 0, 0], ["Fe", "1c", 0.5, 0.5, 0], ["Ir", "2e", 0, 0.5, 0.5]], "relaxed_in": "r²SCAN", "before_relaxation": {"source": "a calculated one from the Alexandria database", "space_group": "P4/mmm", "cell": {"a": 3.882, "c": 3.689}, "sites": [["Ti", "1a", 0, 0, 0], ["Fe", "1c", 0.5, 0.5, 0], ["Ir", "2e", 0, 0.5, 0.5]]}}, "values": {"formation_energy_eV_per_atom": -0.638, "energy_above_hull_meV_per_atom": 11, "cohesive_energy_eV_per_atom": 6.54, "band_gap_eV": 0.0, "states_at_fermi_level_per_eV_per_atom": 0.69, "unenhanced_sommerfeld_coefficient_mJ_per_K2_per_mol_of_atoms": 1.62, "density_g_per_cm3": 14.53, "volume_Å3_per_atom": 13.95, "magnetic_order": "antiferromagnetic", "kind_of_order_is_decided_in_this_method": true, "net_moment_μB_per_formula_unit": 0.0, "formation_energy_with_spin_orbit_eV_per_atom": -0.632, "band_gap_with_spin_orbit_eV": 0.0, "states_at_fermi_level_with_spin_orbit_per_eV_per_atom": 0.67, "dimensions_of_bonding": 3, "is_polar": false, "nearest_neighbours_Å": {"Fe–Ir": 2.65, "Ti–Ir": 2.65}, "neighbours": {"Ti": "8 Ir at 2.65 Å and 4 Fe at 2.83 Å [cuboctahedron]", "Fe": "8 Ir at 2.65 Å and 4 Ti at 2.83 Å [cuboctahedron]", "Ir": "4 Ti at 2.65 Å, 4 Fe at 2.65 Å and 4 Ir at 2.83 Å [cuboctahedron]"}, "shortest_distances_of_other_pairs_Å": {"Ti–Ti": 3.48, "Fe–Fe": 3.48}, "lowest_mixture_of_other_formulas": [{"formula": "Ti3Ir5", "space_group": "Cmmm", "share_of_atoms": 0.615, "formation_energy_eV_per_atom": -0.89, "structure_is_from": "Alexandria"}, {"formula": "Fe13Ir3", "space_group": "P4/mmm", "share_of_atoms": 0.308, "formation_energy_eV_per_atom": -0.133, "structure_is_by_analogy": true}, {"formula": "TiIr3", "space_group": "Pm-3m", "share_of_atoms": 0.077, "formation_energy_eV_per_atom": -0.782, "structure_is_from": "the Materials Project"}], "energy_above_that_mixture_meV_per_atom": 11}, "run_times": {"relaxation_and_ground_state": ["The learned potential PET-OMat, first guess at the structure, which DFT may not use (4 atoms): 11 s on 4 vCPUs (AMD EPYC).", "r²SCAN single point, 15 runs: from 7 s (4 atoms, 180 k-points, spin-polarised) to 41 s (16 atoms, 196 k-points, spin-polarised, light settings) on 4 vCPUs (Intel Xeon), summing to 4.3 min.", "r²SCAN single point (16 atoms, 256 k-points, spin-polarised, light settings): 17 s on 16 vCPUs (Intel Xeon).", "r²SCAN relaxation (4 atoms, 686 k-points, spin-polarised, 8 steps): 39 s on 4 vCPUs (Intel Xeon).", "r²SCAN relaxation, 2 runs (spin-polarised): 23 s (8 atoms, 350 k-points, 5 steps) and 66 s (4 atoms, 3,718 k-points, 6 steps) on 16 vCPUs (Intel Xeon).", "r²SCAN single point with band energies (8 atoms, 720 k-points, bands at 188 k-points, spin-polarised): 29 s on 16 vCPUs (Intel Xeon).", "r²SCAN single point with density of states (8 atoms, 225 k-points, 1,800-point k-mesh for the density of states, spin-polarised): 9 s on 16 vCPUs (Intel Xeon).", "r²SCAN+SOC single point with density of states (8 atoms, 225 k-points, 1,800-point k-mesh for the density of states): 64 s on 16 vCPUs (Intel Xeon).", "Together these used 76 vCPU-minutes."]}}